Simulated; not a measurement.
{"formula": "C18H17Cl2NO5", "space_group": "P1", "property": "spin–orbit splittings at the band edges", "method": {"name": "r²SCAN with spin–orbit coupling", "program": "dft", "known_error": "In our tests on 11 semiconductors with no atom heavier than tellurium, r²SCAN's split-off energies were typically 5% under the measured ones (in Carrier and Wei, arXiv:cond-mat/0403409), while its gaps are usually too narrow, and its spin splittings have had only one test against measurement (Sakano et al., arXiv:1205.3005)."}, "notes": ["The bands, and so the gap, were made self-consistent with spin–orbit coupling, with no atom moved.", "Coordinates of k are in the reciprocal axes of the conventional cell."], "caution": "The crystal's structure or ground state is in some doubt; see the notes after the results.", "structure": {"cell": {"a": 4.815, "b": 6.432, "c": 14.66, "alpha": 89.31, "beta": 79.65, "gamma": 75.73}, "sites": [["C", "1a", 0, 0, 0], ["C", "1a", -0.0122, 0.1116, 0.1639], ["C", "1a", 0.0248, 0.0445, 0.2613], ["C", "1a", 0.0568, 0.9256, 0.0942], ["C", "1a", 0.0792, 0.4474, 0.8429], ["C", "1a", 0.1075, 0.2634, 0.7904], ["C", "1a", 0.2723, 0.4163, 0.4505], ["C", "1a", 0.3039, 0.5528, 0.5187], ["C", "1a", 0.4079, 0.4302, 0.3593], ["C", "1a", 0.4725, 0.6995, 0.4961], ["C", "1a", 0.5757, 0.5778, 0.3364], ["C", "1a", 0.6103, 0.7132, 0.4048], ["C", "1a", 0.6943, 0.6377, 0.7643], ["C", "1a", 0.7192, 0.4544, 0.712], ["C", "1a", 0.7938, 0.8712, 0.3834], ["C", "1a", 0.8334, 0.8362, 0.8841], ["C", "1a", 0.8713, 0.6344, 0.8302], ["C", "1a", 0.9245, 0.2699, 0.7268], ["H", "1a", -0.0343, 0.1882, 0.3071], ["H", "1a", 0.0076, 0.8071, 0.4028], ["H", "1a", 0.1602, 0.0842, 0.9671], ["H", "1a", 0.1376, 0.3036, 0.4679], ["H", "1a", 0.2186, 0.446, 0.8933], ["H", "1a", 0.2508, 0.958, 0.2632], ["H", "1a", 0.1908, 0.55, 0.5895], ["H", "1a", 0.2676, 0.1178, 0.7994], ["H", "1a", 0.382, 0.3265, 0.3053], ["H", "1a", 0.4962, 0.8058, 0.5495], ["H", "1a", 0.5371, 0.7842, 0.7542], ["H", "1a", 0.5843, 0.4525, 0.6607], ["H", "1a", 0.6792, 0.5893, 0.2651], ["H", "1a", 0.6907, 1.0216, 0.424], ["H", "1a", 0.7601, 0.1958, 0.1652], ["H", "1a", 0.7807, 0.105, 0.0069], ["H", "1a", 0.9204, 0.8188, 0.1218], ["O", "1a", 0.0226, 0.8154, 0.9423], ["O", "1a", 0.1276, 0.9112, 0.6886], ["O", "1a", 0.6532, 1.0012, 0.8758], ["O", "1a", 0.8304, 0.9127, 0.2871], ["O", "1a", 0.7703, 0.0759, 0.6227], ["N", "1a", -0.0574, 0.0722, 0.6753], ["Cl", "1a", 0.194, 0.3066, 0.1273], ["Cl", "1a", 0.4263, 0.7639, 0.0854]], "relaxed_in": "r²SCAN+rVV10", "starting_structure": "a measured one from the Crystallography Open Database"}, "values": {"r²SCAN_gap_without_the_coupling_eV": 1.63, "r²SCAN_gap_with_the_coupling_eV": 1.63, "valence_top_at": "zone-boundary point k = (0.5, 0, 0)", "conduction_bottom_at": "zone-boundary point k = (0.5, 0, 0.5)", "valence_spin_splitting_meV": 0, "valence_spin_splitting_coefficient_α_eV_Å": "under 0.05", "conduction_spin_splitting_meV": 0, "conduction_spin_splitting_coefficient_α_eV_Å": "under 0.05"}, "ground_state": {"method": "r²SCAN+rVV10", "program": "dft", "energy_above_hull_meV_per_atom": 326, "magnetic_order": "none"}, "notes_on_the_results": {"notes": ["Without the coupling, neither edge is a threefold level that lies clear of the other bands, so no split-off energy is given.", "Spins at the valence edge: the band's two branches lie within 1 meV of each other. Near the zone-boundary point k = (0.5, 0, 0) they have no splitting that is linear in k, or one with a coefficient under 0.05 eV Å.", "Spins at the conduction edge: the band's two branches lie within 1 meV of each other. Near the zone-boundary point k = (0.5, 0, 0.5) they have no splitting that is linear in k, or one with a coefficient under 0.05 eV Å.", "The remaining notes are on the crystal's structure and ground state.", "The crystal's relaxation moved far from the starting structure.", "Its volume ends 8% smaller than in the measured structure from which it began. The calculation leaves out thermal and zero-point expansion.", "In our tests on crystals of molecules, so narrow a gap in r²SCAN+rVV10 was typically 25 to 40% narrower than HSE06's, which may itself be too narrow."]}, "run_times": {"this_property": ["r²SCAN single point, 2 runs (43 atoms): 8 s (24 k-points) and 22 s (96 k-points) on 16 vCPUs (AMD EPYC).", "r²SCAN single point with band energies, 3 runs (43 atoms, 24 k-points): from 15 s (bands at 30 k-points) to 26 s (bands at 101 k-points) on 16 vCPUs (AMD EPYC), summing to 58 s.", "r²SCAN+SOC single point with band energies (43 atoms, 24 k-points, with a search for the band edges over many further k-points): 1.9 min on 16 vCPUs (AMD EPYC).", "Together these used 54 vCPU-minutes."]}}